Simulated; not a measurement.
{"material": "amorphous La₄₁Hf₄₀Al₁₉ oxide", "family": "amorphous high-κ oxides", "design": {"base": "La", "second": "Al", "second_percent": 19, "third": "Hf", "third_percent": 40, "fourth": null, "fourth_percent": 0, "nitrogen": 0}, "nominal_atomic_percent": {"Al": 7.04, "Hf": 14.81, "La": 15.19, "O": 62.96}, "method": "One cell of this glass, which learned potentials quenched from the melt and DFT then relaxed. One cell's values scatter about the glass's. Springs kept the hot anions from pairing. So fast a quench leaves more disorder than a real glass has, and the composition may really crystallise or unmix. VASP then calculated the cells in r²SCAN+rVV10 at one k-point, without spin. A cell counts as relaxed if no force is over 0.15 eV/Å. A learned potential proposes how the ions follow a strain or a field, and directions in which it slides are pinned. That can leave one cell's modulus a fifth too high. The moduli are Voigt's averages, an upper bound. Neighbours are counted within 1.32 times the cation's usual distance to its three nearest anions, and their means are over the cations. The mean bond length averages each kind of bond's median. The formation energy is from the elements' crystals and molecules, whose runs had their own cutoff and k-meshes, with no correction. The electrons' responses are plain r²SCAN's. The spectrum is of independent electrons on a finer mesh, with the empty bands raised by HSE06's shift. Tauc's line is fitted where α is 30,000 to 200,000 per cm, and no gap is given where it ends well below the cells' lowest transitions. The index is at 633 nm, from ε∞ in a finite field, with that spectrum's dispersion.", "check_against_measurements": {"summary": "Against measurements on dense films and bulk glasses of oxides and oxynitrides, this method's mean error, and its root-mean-square error in a change, were: density 1% low and 5% (45 cases); Young's modulus 18% low and 21% (29 cases); index 1% high and 3% (34 cases); dielectric constant κ 3% low and 37% (76 cases); Tauc gap 13% low and 23% (31 cases, and 1 with no value). Over amorphous materials of all sorts, they were 1% high and 2% for 50 bond lengths, and 1% high and 13% for 53 coordination numbers. No formation energy or thermal conductivity was compared.", "properties": {"density": {"bar": "met", "least_change_taken_as_resolved": "12%"}, "Young's modulus": {"bar": "missed, with an error in a change of 21% (23% among films), against a bar of 11% and 64% for predicting no change", "least_change_taken_as_resolved": "26%"}, "refractive index": {"bar": "missed, with an error in a change of 4.1% among films, against a bar of 3.5% and 19% for predicting no change", "least_change_taken_as_resolved": "7%"}, "dielectric constant κ": {"bar": "missed, with an error in a change of 37% (45% among films), against a bar of 15% and 90% for predicting no change", "least_change_taken_as_resolved": "57%"}, "Tauc gap": {"bar": "missed, with an error in a change of 23%, against a bar of 9% and 39% for predicting no change", "least_change_taken_as_resolved": "26%"}, "mean bond length": {"bar": "missed, with an error in a change of 2.7% among films, against a bar of 2% and 22% for predicting no change", "least_change_taken_as_resolved": "4%"}, "mean coordination number": {"bar": "missed, with an error in a change of 13% (15% among films), against a bar of 10% and 69% for predicting no change", "least_change_taken_as_resolved": "17%"}}}, "known_limit": "In the comparison with measurements, five of nine films with much La or Zr had a calculated κ of 1.6 to 1.8 times the measured one, though two of LaLuO₃ had a third too little. So a rise in κ that comes from adding either may not be real.", "atoms_in_the_cell": {"Al": 7, "Hf": 15, "La": 15, "O": 63}, "density_g_per_cm3": 7.118, "youngs_modulus_gpa": 110.782, "mean_coordination": 6.162, "mean_bond_length_angstrom": 2.236, "formation_energy_ev_per_atom": -3.695, "bulk_modulus_gpa": 104.711, "shear_modulus_gpa": 41.846, "failures": [], "structure_from_the_learned_potential": {"cubic_cell_side_angstrom": 11.184, "positions_angstrom": {"Al": [[9.077, 4.105, 10.2], [9.084, 2.794, 5.713], [6.539, 8.678, 2.465], [0.029, 10.783, 9.834], [4.078, 7.908, 4.475], [6.033, 4.332, 9.441], [5.811, 8.55, 9.079]], "Hf": [[0.515, 7.783, 7.6], [9.861, 1.648, 0.414], [5.677, 2.016, 5.499], [2.546, 1.468, 0.251], [0.318, 5.256, 5.995], [8.559, 9.391, 9.374], [1.324, 8.667, 4.479], [9.959, 4.202, 2.593], [3.953, 2.109, 8.481], [9.129, 7.41, 4.45], [10.04, 10.601, 6.459], [4.729, 6.065, 0.285], [0.362, 0.957, 3.291], [3.921, 3.082, 2.585], [2.562, 2.663, 5.466]], "La": [[8.263, 6.451, 0.669], [8.073, 0.534, 3.141], [8.242, 5.847, 7.638], [2.713, 8.798, 10.788], [3.836, 5.699, 7.306], [7.554, 1.485, 8.269], [6.7, 9.338, 6.102], [5.891, 0.432, 0.024], [0.38, 2.307, 7.966], [6.215, 5.487, 3.8], [1.459, 4.826, 10.482], [10.468, 9.121, 1.555], [2.99, 10.286, 7.314], [3.779, 10.787, 2.993], [1.882, 5.724, 2.643]], "O": [[9.328, 5.779, 9.865], [4.478, 5.002, 2.063], [10.341, 2.914, 9.945], [10.163, 6.801, 6.219], [9.479, 0.033, 10.077], [8.946, 3.827, 0.776], [3.923, 1.512, 4.435], [3.187, 10.642, 0.817], [8.958, 9.129, 5.478], [1.589, 6.966, 5.822], [2.537, 1.379, 7.125], [4.132, 4.987, 9.801], [6.146, 10.306, 1.952], [0.34, 11.175, 8.152], [10.051, 0.104, 4.53], [7.379, 2.836, 6.244], [0.672, 0.891, 10.908], [5.367, 0.938, 7.303], [3.648, 0.509, 9.696], [4.913, 8.814, 7.608], [5.717, 3.23, 3.778], [8.28, 8.573, 2.857], [0.012, 5.356, 1.338], [11.009, 7.748, 3.504], [0.64, 9.474, 6.191], [8.627, 5.761, 3.055], [2.737, 3.983, 3.968], [10.166, 8.838, 8.307], [6.585, 10.081, 9.629], [2.135, 8.495, 8.503], [4.528, 1.665, 1.322], [9.053, 2.833, 3.962], [2.817, 7.827, 3.232], [10.12, 0.118, 1.862], [4.891, 7.826, 10.365], [8.789, 8.587, 11.177], [2.542, 3.482, 0.967], [0.753, 5.929, 8.268], [7.936, 1.298, 0.859], [10.912, 2.478, 1.991], [4.478, 6.386, 5.185], [2.674, 6.56, 0.438], [6.118, 7.16, 1.658], [9.601, 1.459, 6.798], [6.534, 0.299, 4.85], [1.777, 4.068, 6.722], [7.474, 6.792, 5.417], [4.326, 3.296, 6.63], [7.381, 7.904, 8.532], [0.81, 1.876, 5.013], [0.474, 9.361, 10.756], [5.586, 8.603, 3.955], [7.81, 3.732, 9.056], [6.499, 5.243, 10.896], [9.975, 4.055, 6.601], [2.305, 2.758, 9.568], [8.257, 10.533, 7.539], [5.606, 2.578, 9.551], [1.209, 10.238, 3.223], [2.209, 1.385, 2.413], [5.977, 5.324, 7.946], [3.281, 9.354, 5.182], [0.046, 4.894, 4.076]]}}, "structure_relaxed_by_dft": {"cubic_cell_side_angstrom": 11.16, "positions_angstrom": {"Al": [[9.06, 4.099, 10.183], [9.078, 2.777, 5.702], [6.541, 8.658, 2.451], [0.015, 10.767, 9.812], [4.081, 7.892, 4.464], [6.003, 4.315, 9.424], [5.804, 8.521, 9.061]], "Hf": [[0.516, 7.772, 7.582], [9.845, 1.662, 0.416], [5.656, 2.001, 5.486], [2.536, 1.473, 0.248], [0.331, 5.241, 5.989], [8.54, 9.37, 9.356], [1.343, 8.66, 4.47], [9.938, 4.199, 2.592], [3.935, 2.12, 8.463], [9.13, 7.378, 4.442], [10.019, 10.569, 6.448], [4.716, 6.046, 0.284], [0.361, 0.972, 3.293], [3.894, 3.075, 2.58], [2.552, 2.665, 5.462]], "La": [[8.253, 6.444, 0.664], [8.048, 0.536, 3.136], [8.223, 5.8, 7.613], [2.706, 8.784, 10.757], [3.818, 5.735, 7.311], [7.527, 1.463, 8.236], [6.688, 9.279, 6.083], [5.873, 0.444, 0.022], [0.381, 2.298, 7.95], [6.203, 5.466, 3.781], [1.383, 4.816, 10.449], [10.453, 9.112, 1.572], [3.006, 10.276, 7.313], [3.797, 10.762, 2.994], [1.88, 5.724, 2.635]], "O": [[9.324, 5.769, 9.841], [4.445, 5.003, 2.063], [10.369, 2.956, 9.94], [10.151, 6.788, 6.212], [9.439, 0.056, 10.034], [8.923, 3.811, 0.776], [3.899, 1.513, 4.423], [3.167, 10.621, 0.821], [8.94, 9.104, 5.452], [1.598, 6.946, 5.813], [2.516, 1.382, 7.119], [4.147, 4.952, 9.761], [6.139, 10.288, 1.945], [0.337, 11.142, 8.13], [10.026, 0.101, 4.515], [7.367, 2.825, 6.211], [0.658, 0.889, 10.886], [5.33, 0.916, 7.28], [3.632, 0.492, 9.661], [4.9, 8.751, 7.588], [5.709, 3.203, 3.751], [8.279, 8.547, 2.848], [11.151, 5.367, 1.324], [11.01, 7.727, 3.491], [0.645, 9.444, 6.18], [8.598, 5.75, 3.046], [2.721, 3.984, 3.966], [10.135, 8.828, 8.272], [6.567, 10.061, 9.596], [2.146, 8.467, 8.482], [4.496, 1.671, 1.295], [9.045, 2.822, 3.95], [2.83, 7.827, 3.214], [10.111, 0.135, 1.859], [4.881, 7.805, 10.346], [8.767, 8.585, 0.009], [2.512, 3.489, 0.975], [0.757, 5.912, 8.252], [7.921, 1.293, 0.862], [10.9, 2.488, 1.986], [4.478, 6.375, 5.183], [2.657, 6.55, 0.416], [6.097, 7.14, 1.647], [9.579, 1.446, 6.787], [6.482, 0.272, 4.826], [1.778, 4.062, 6.737], [7.472, 6.76, 5.409], [4.315, 3.278, 6.619], [7.372, 7.872, 8.526], [0.784, 1.905, 5.021], [0.455, 9.338, 10.727], [5.586, 8.584, 3.937], [7.797, 3.708, 9.046], [6.488, 5.218, 10.878], [9.96, 4.042, 6.593], [2.297, 2.753, 9.559], [8.233, 10.501, 7.514], [5.597, 2.554, 9.535], [1.212, 10.235, 3.241], [2.203, 1.403, 2.416], [5.97, 5.3, 7.918], [3.294, 9.339, 5.175], [0.037, 4.889, 4.069]]}}, "run_times": ["melt and quench on the learned potential PET-MAD-S 1.6 (with VASP's single points, to correct its pressure), 6 runs (97 to 100 atoms): 7,228 to 10,594 s each on 4 vCPUs (AMD EPYC).", "r²SCAN+rVV10 relaxation in VASP, 6 runs (97 to 100 atoms): 462 to 8,307 s each on 16 vCPUs (AMD EPYC, Intel Xeon).", "r²SCAN response to a field in VASP, 4 runs (97 to 100 atoms): 1,168 to 3,442 s each on 16 vCPUs (AMD EPYC, Intel Xeon).", "r²SCAN+rVV10 force constants in VASP, 4 runs (97 to 100 atoms): 682 to 2,400 s each on 16 vCPUs (AMD EPYC, Intel Xeon).", "r²SCAN+rVV10 elastic constants in VASP, 6 runs (97 to 100 atoms): 1,092 to 4,280 s each on 16 vCPUs (AMD EPYC).", "HSE06 levels in VASP, 4 runs (97 to 100 atoms): 270 to 543 s each on 16 vCPUs (AMD EPYC, Intel Xeon).", "r²SCAN optical spectrum in VASP, 4 runs (97 to 100 atoms): 885 to 1,351 s each on 16 vCPUs (AMD EPYC, Intel Xeon)."]}